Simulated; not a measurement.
{"formula": "In3GaN4", "space_group": "Cm", "property": "point defect", "of": {"defect": "interstitial H"}, "method": {"name": "DD-RSH-CAM supercell at one k-point, with the atoms relaxed from where r²SCAN left them after a search in PBEsol, and corrected for its size, with r²SCAN's changes of energy in a larger supercell of 144 atoms", "program": "VASP 6.6.1, with our DFT code for the band gap and the permittivities, and pydefect 0.10.1 for the correction", "known_error": "Hydrogen's levels were 0.13 eV from measured ones on average in eight semiconductors; those tests had no larger supercell and no relaxation in the hybrid."}, "notes": ["Those differ slightly, which adds to the error of any difference between the runs, and can by itself fail a check.", "Charges from +1 to −1 were calculated, in a supercell of 72 atoms whose images lie 10.3 Å apart. There, at one mean-value k-point, away from Γ, VASP relaxed 33 defect structures with PBEsol, and then, with r²SCAN, the best at each charge that the defect held. A relaxation stops, often at its first step in the second functional, once it is predicted to gain under 4 meV more in the first or 8 meV in the second, and that gain is counted. One that runs out of steps may have up to 50 meV left. The size correction (after Kumagai and Oba) uses a static permittivity of 11.9 to 13.2 by axis, from our DFT code's perturbation theory with r²SCAN. That functional gives this crystal a direct gap of only 0.33 eV, so the permittivity is a rough one, from a coarse k-mesh that avoids the points of high symmetry.", "Only its likeliest places were calculated, so a lower one may have been missed. Only the nearest neighbours are listed, so longer bonds may be left out.", "A shallow level's depth isn't the hybrid's own, since the model takes its mass and permittivity from the study in r²SCAN."], "caution": "Some of these results are doubtful; see the notes after them.", "values": {"host_band_gap_eV": 0.98, "stable_charges": [1, 0], "transition_levels": [{"charges": "+1/0", "above_valence_band_eV": 0.98, "below_conduction_band_eV": 0.0, "kind": "shallow donor"}]}, "structure": {"cell": {"a": 12.681, "b": 3.449, "c": 5.992, "beta": 117.93}, "sites": [["In", "2a", 0, 0, 0], ["In", "2a", 0.2441, 0, 0.9068], ["In", "2a", 0.4888, 0, 0.4893], ["Ga", "2a", 0.7457, 0, 0.4176], ["N", "2a", 0.1947, 0, 0.2137], ["N", "2a", 0.4337, 0, 0.0975], ["N", "2a", 0.6827, 0, 0.6624], ["N", "2a", 0.9213, 0, 0.5933]], "relaxed_in": "r²SCAN", "starting_structure": "an ordered model of a disordered alloy, made by putting other elements into a structure from the Materials Project or the Crystallography Open Database and relaxing it with the learned potential PET-OMat"}, "ground_state": {"method": "r²SCAN", "program": "our DFT code", "energy_above_hull_meV_per_atom": 47, "magnetic_order": "none"}, "notes_on_the_results": {"notes": ["VASP then relaxed the perfect cell and four of the defect's structures in DD-RSH-CAM, on the same lattice. The perfect cell's atoms moved by up to 0.01 Å, which gained 0.01 eV, and the defect's structures were given the same moves beforehand. The valence-band top is the perfect cell's highest level, moved by r²SCAN's step from its k-point to the true top. The gap of 0.98 eV is DD-RSH-CAM's by our DFT code on r²SCAN's structure, plus the 0.01 eV by which relaxing widened it at the cell's k-point. DD-RSH-CAM's share of exact exchange falls from 100% at short range to 12% at long range, which is the inverse of the crystal's electronic permittivity, and is half way between at 0.4 Å.", "With r²SCAN, VASP also relaxed the states that are stable or nearly so in a larger supercell, of 144 atoms whose images lie 13.2 Å apart, and corrected them likewise. That changed their energies by +0.01 eV at +1. DD-RSH-CAM wasn't run in that cell, and its energies at those charges are given the same changes.", "As the Fermi level rises through the gap, the defect's charge goes from +1 to 0. (+1/0) is shallow: no deeper state of its electron was found, and a hydrogen-like model with a calculated band mass of 0.082 free-electron masses binds it by under 0.01 eV. No negative state was found to be stable in the gap.", "Counting from the valence-band top, the study from r²SCAN's energies, in HSE06's gap of 1.0 eV, has (+1/0) shallow, under 0.01 eV from the conduction-band bottom by a hydrogen-like model.", "At a charge of +1, it has 1 N at 1.03 Å.", "The defect's own relaxation in DD-RSH-CAM gained 0.01 eV at +1, 0.01 eV at 0 and 0.01 eV at −1.", "From H₂ gas at 1000 K and 1 bar, whatever else that would form, H⁺ costs −0.43 eV with the Fermi level at the valence-band top.", "These further numbers aren't settled. Another state at a charge of 0 isn't counted, since some of the charge is in a band. If it is counted, then by DD-RSH-CAM's own states, at +1, 0 and −1, (+1/0) lies 0.96 eV inside the conduction band. The energy of so spread an electron depends on the cell. At its one k-point, the perfect crystal's lowest empty level lies 1.39 eV above the conduction-band bottom, and the electron gains up to 0.22 eV by exchange with itself.", "The remaining notes are on the crystal's structure and ground state.", "Another structure of this formula, one from the Materials Project in space group P6_3mc, lies 26 meV per atom below the crystal.", "In r²SCAN, a gap as narrow as this crystal's is often half the real one, or less."]}, "run_times": {"this_property": ["Our DFT code, r²SCAN DFPT permittivity and Born charges with their ground state (8 atoms, 384 k-points, further k-points of its own for the field's response): 45 s on 16 vCPUs (AMD EPYC).", "Our DFT code, RPA@r²SCAN dielectric matrix at one q-point with its ground state (8 atoms, 6 k-points, 1,039 empty bands, 150 eV screening cutoff): 21 s on 16 vCPUs (AMD EPYC).", "Our DFT code, DD-RSH-CAM single point (8 atoms, 135 k-points): 55 s on 16 vCPUs (AMD EPYC).", "Our DFT code, DD-RSH-CAM's screened stand-in single point with band energies (8 atoms, 135 k-points, bands at 1 k-point): 74 s on 16 vCPUs (AMD EPYC).", "Our DFT code, r²SCAN single point (8 atoms, 80 k-points): 6 s on 4 vCPUs (Intel Xeon 6975P-C).", "Our DFT code, HSE06 single point with band energies (8 atoms, 135 k-points, bands at 1 k-point): 65 s on 16 vCPUs (AMD EPYC).", "Our DFT code, r²SCAN single point with band energies (8 atoms, 225 k-points, bands at 4 k-points): 16 s on 4 vCPUs (Intel Xeon).", "Our DFT code, r²SCAN DFPT permittivity and Born charges with their ground state (8 atoms, 80 k-points): 64 s on 16 vCPUs (AMD EPYC).", "Our DFT code, r²SCAN DFPT Γ-point phonons with their ground state (8 atoms, 80 k-points): 5.4 min on 16 vCPUs (AMD EPYC).", "pydefect, finite-size charge corrections, 36 runs: 2 to 4 s each on 4 vCPUs, summing to 86 s.", "Its runs, timed or not, include those on the perfect crystal, and the semilocal search for the defect's structures."]}}